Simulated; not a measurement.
{"formula": "Co7Al12", "space_group": "P-1", "property": "surface energy and work function", "of": {"face": "(0 0 1)", "terminations": ["Al, with Al at 0.09 Å and Co at 0.53 Å beneath it as cut", "2 Al, with Co at 0.86 Å beneath it as cut"]}, "method": {"name": "r²SCAN on a slab", "program": "dft", "known_error": "In our r²SCAN tests on four faces of Fe and Ni, work functions were 0.25 to 1.0 eV too low, and Fe's mean surface energy matched measurement; other magnets' are untested."}, "notes": ["The slab was started in the crystal's magnetic order, and no other was tried at the face.", "The surface stress is rough: in our test on one face of a metal, it went from 0.8 to 1.9 N/m with the mesh and the thickness.", "The moments are sizes, for each element's outermost atoms, however deep those lie. Each is within a sphere whose radius is about 0.4 of its atom's shortest bond, so a change in that bond at the face changes the value by that alone.", "The cut breaks 34.1 Al–Al (2.70 to 3.08 Å), 20.5 Co–Al (2.38 to 2.66 Å) and 3.4 Co–Co (2.79 Å) bonds per nm², for the two new faces together.", "The slab's two sides differ, so its energy and stress are their means, and any pair of numbers is in the order of the terminations.", "The slab is bare and stoichiometric. A learned potential (PET-OMat) chose its cut and starting positions, from which r²SCAN relaxed it, with its middle held. A reconstruction may have been missed, and no other thickness was tried.", "The remaining notes are on the crystal's structure and ground state.", "r²SCAN puts the magnetic metals Cr, Fe and Co too low in energy beside many of their compounds, so one that has been made can seem unstable, most of all where that element is among its competing phases.", "r²SCAN can give a metal moments that are too large, or that the real one lacks, and can choose the wrong order."], "caution": "The crystal's structure or ground state is in some doubt; see the notes after the results.", "values": {"mean_surface_energy_J_per_m2": 2.06, "work_function_eV": [4.6, 4.37], "mean_tensile_surface_stress_averaged_over_directions_N_per_m": 1.7, "outer_atoms_move_out_from_slab_middle_A": [{"Al": 0.06}, {"Al": {"least": -0.09, "greatest": 0.09}}], "moment_within_spheres_of_topmost_atoms_μB": [{"Co": 0.87}, {"Co": 1.29}], "their_moment_within_spheres_in_the_crystal_μB": [{"Co": 0.03}, {"Co": 0.14}]}, "structure": {"cell": {"a": 4.68, "b": 6.308, "c": 8.667, "alpha": 88.38, "beta": 73.99, "gamma": 83.53}, "sites": [["Co", "1a", 0, 0, 0], ["Co", "2i", 0.1139, 0.3584, 0.1125], ["Co", "2i", 0.2443, 0.5197, 0.5818], ["Co", "2i", 0.4346, 0.8566, 0.4038], ["Al", "2i", 0.1195, 0.1874, 0.4913], ["Al", "2i", 0.1857, 0.2932, 0.8235], ["Al", "2i", 0.256, 0.8589, 0.7015], ["Al", "2i", 0.2889, 0.5405, 0.3023], ["Al", "2i", 0.338, 0.0031, 0.1653], ["Al", "2i", 0.3397, 0.6659, 0.97]], "relaxed_in": "r²SCAN", "starting_structure": "a guess, made by putting other elements into another crystal's structure, and relaxing or resizing it with learned potentials", "slab": {"atoms": 76, "thickness_A": 16.7, "surface_cell": {"a": 4.68, "b": 12.62, "gamma": 96.5}}}, "ground_state": {"method": "r²SCAN", "program": "dft", "energy_above_hull_meV_per_atom": 66, "magnetic_order": "antiferromagnetic", "kind_of_order_is_decided_in_this_method": false}, "notes_on_the_results": {"notes": ["Another cut of this face gives 2.04 J/m², as the mean of its two sides.", "The remaining notes are on the crystal's structure and ground state.", "The magnetic order is undecided, since the lowest states are too close to rank with confidence."]}, "run_times": {"this_property": ["The learned potential PET-OMat, first guess at the structure, which DFT may not use (38 atoms): 10 s on 4 vCPUs (AMD EPYC).", "The learned potential PET-OMat, screening and relaxations of candidate slabs, 4 runs: from 61 s (at most 96 atoms, 1 face) to 3.6 min (at most 171 atoms, 9 faces) on 16 vCPUs (Intel Xeon), summing to 8.2 min.", "r²SCAN relaxation in a fixed cell, 5 runs (spin-polarised, cell with vacuum): from 8.8 min (76 atoms, 24 k-points, 6 steps) to 30 min (76 atoms, 24 k-points, 10 steps) on 16 vCPUs (Intel Xeon), summing to 1.7 h.", "r²SCAN single point, 9 runs (spin-polarised): from 4.9 min (38 atoms, 84 k-points, cell with vacuum) to 21 min (114 atoms, 35 k-points, cell with vacuum) on 16 vCPUs (Intel Xeon), summing to 1.8 h.", "Together these used 57 vCPU-hours.", "These runs were for 5 cuts of its faces together."]}}